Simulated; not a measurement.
{"film": "amorphous SiOₓ with x = 1.5", "guest": "Zr", "method": "Plane-wave PAW DFT in our DFT code, at Γ, in fixed periodic cells with one added atom of the guest. Many starts were proposed by a learned potential, and r²SCAN found every structure here, with a cutoff of 330 eV, coarse grids and a held total spin. Energies are single points at those structures, with a free spin and the program's search for lower electronic states, in r²SCAN, r²SCAN+rVV10 and PBEsol at 570 eV, and in HSE06 and DD-PBE0 at 510 eV. (The cutoffs are smooth, and the program's warnings quote their upper ends, 10% higher.) Another method may prefer another site, spin or path than r²SCAN's. DD-PBE0 is PBE0 with 1/ε∞ of exact exchange, here 0.39. A full shell with a wide gap was tested for a magnetic state only in r²SCAN. There is no spin–orbit coupling, and no thermal or zero-point term. A cell's highest filled and lowest empty Kohn–Sham levels are given where they lie at the guest, shifted for its images, which can put them outside the gap.", "cells": "The film is modelled by 5 periodic cells, with no surface, which were chosen from 12 for a low energy and a wide gap. Each was built from chosen groups, with no dangling bond, by Wooten, Winer and Weaire's bond switching on our own rough springs, at a chosen 2.2 g/cm³, so its chemistry is assumed, and a deposited film has more defects. The learned potential PET-MAD-S 1.6 then relaxed each, with or without a brief anneal, and kept whichever of 60 or more local disturbances lowered it, and r²SCAN+rVV10 relaxed it to zero stress. This record uses 2 of them.", "check_against_measurements": "We found no measured energy of solution or charge level to check these against. Ten ions' bonds in silica, two silicate glasses and As₂Se₃ were a mean of 3.7% from those in X-ray absorption, and mostly too long, which missed our mark of 3%. The measured ions have compensating charges nearby, which these lack, and six are in a glass of another composition.", "known_errors": "Cells scatter by a median 0.14 eV, and in 10 trials another seed's first search moved the stablest energy by a mean of 0.15 eV (each about 6% of a typical one), and at worst by 0.65 eV. In cells four times as large, 9 energies at charge +1 moved by a mean of 0.02 eV (about 1%), 16 at +2 by 0.10 eV (2%), and 10 at higher charges by 0.25 eV (5%), and at worst by 0.53 eV. About a tenth of charged sites have a potential that is centred away from the guest, and can be further off. VASP's r²SCAN, at the same structures, differed from 21 energies of solution by a mean of 0.04 eV (1.5%). A search twice as hard found a site over 0.1 eV lower for 16 of 81 charges, and ended that much higher for 3. Real films have rarer and deeper sites, and other defects, than a few small cells do, and their density may differ.", "film_alone": {"atoms_in_a_cell": {"Si": 44, "O": 66}, "density_g_per_cm3": 2.22, "r²SCAN_permittivity_at_Γ_as_a_median_of_three_cells": {"static": 4.45, "optical": 2.58}, "gap_at_Γ_eV": {"r²SCAN": 3.25, "r²SCAN+rVV10": 3.2, "PBEsol": 2.83, "HSE06": 4.02, "DD-PBE0": 5.84}}, "definitions": "An energy of solution is that of moving one atom from its own crystal (hcp Zr, relaxed in each semilocal method on a dense mesh), or from the vacuum, to the lowest site found in a cell. Any electrons go to or from the middle of that method's gap. A real contact sets another Fermi level, and each eV higher adds the charge × 1 eV, so a negative energy needn't mean that the metal dissolves. A charge is the whole cell's, and needn't be the guest's oxidation state. Its images are corrected by Kumagai and Oba's scheme. Charges from 0 to +3 were tried. A learned potential relaxed over 100 starts in a cell, in its voids and its bonds, and at each charge r²SCAN relaxed the lowest few and some others. The guest replaces no atom, so a slow reaction with the film could end lower. A charge has values only if r²SCAN leaves no loose electron, hole or spin in the film in at least half of the cells, though the film's own bonds may take up or give a pair of electrons. A level under 0 or over the gap lies in a band. Two of the film's atoms count as bonded up to 0.33 Å over their covalent radii's sum, unless both are Si, Ge, B or P and they share two or more N, O or C neighbours. A bond is listed as broken or made only if their distance also changes by over 0.5 Å, and a metal's contacts with metals, Si or Ge aren't listed.", "stablest_charge_at_mid-gap": {"r²SCAN": "0", "r²SCAN+rVV10": "0", "PBEsol": "0", "HSE06": "0", "DD-PBE0": "0"}, "its_mean_energy_of_solution_eV": {"from_its_crystal": {"r²SCAN": 1.06, "r²SCAN+rVV10": 0.92, "PBEsol": 1.11}, "from_the_free_atom": {"r²SCAN": -4.61, "r²SCAN+rVV10": -5.03, "PBEsol": -5.68, "HSE06": -4.32, "DD-PBE0": -3.97}}, "references'_moments_μB": {"the_free_atom": 4.0}, "mean_charge_levels_over_the_valence_edge_eV": {"r²SCAN": {"+3/+2": -0.79, "+2/+1": 0.41, "+1/0": 0.99}, "r²SCAN+rVV10": {"+3/+2": -0.79, "+2/+1": 0.41, "+1/0": 0.97}, "PBEsol": {"+3/+2": -1.08, "+2/+1": 0.44, "+1/0": 0.72}, "HSE06": {"+3/+2": -0.17, "+2/+1": 0.96, "+1/0": 1.46}, "DD-PBE0": {"+3/+2": 1.13, "+2/+1": 1.82, "+1/0": 2.54}}, "methods_agree_on": {"the_stablest_charge": true, "the_sign_from_its_crystal": true, "the_sign_from_the_free_atom": true}, "by_charge": {"0": {"mean_from_its_crystal_eV": {"r²SCAN": 1.06, "r²SCAN+rVV10": 0.92, "PBEsol": 1.11}, "mean_from_the_free_atom_eV": {"r²SCAN": -4.61, "r²SCAN+rVV10": -5.03, "PBEsol": -5.68, "HSE06": -4.32, "DD-PBE0": -3.97}, "r²SCAN_lowest_sites": {"cell 1": {"film's_bonds_changed": {"broken": {"Si–O": 2}}, "neighbours_Å": "O 1.74, O 2.33, O 2.43, Si 2.77, Si 2.81, O 2.93", "cell's_moment_μB": 0, "highest_filled_level": {"over_the_film's_valence_edge_eV": 1.28, "share_on_the_guest": 0.22}, "lowest_empty_level": {"over_the_film's_valence_edge_eV": 3.19, "share_on_the_guest": 0.31}, "atoms_within_3.6_Å_of_the_guest_xyz": "O 0.10 -1.07 1.37; O -0.95 1.71 1.26; O -0.91 -1.68 -1.51; Si 2.17 -1.14 -1.29; Si 2.53 1.10 0.56; O -2.72 -1.09 0.12; Si 0.47 -2.12 -2.43; Si -2.15 -2.39 -0.67; O -0.70 2.66 -1.80; Si 0.09 2.50 2.37; Si -2.64 1.88 1.17"}, "cell 2": {"from_its_crystal_eV": 0.96, "film's_bonds_changed": {"broken": {"Si–O": 6}, "made": {"Si–Si": 1, "Si–O": 3}}, "neighbours_Å": "O 1.96, O 2.00, O 2.00, O 2.45, Si 2.75, O 2.80", "cell's_moment_μB": 0, "highest_filled_level": {"over_the_film's_valence_edge_eV": 0.27, "share_on_the_guest": 0.23}}}}, "+1": {"mean_from_its_crystal_eV": {"r²SCAN": 1.7, "r²SCAN+rVV10": 1.55, "PBEsol": 1.81}, "mean_from_the_free_atom_eV": {"r²SCAN": -3.97, "r²SCAN+rVV10": -4.41, "PBEsol": -4.98, "HSE06": -3.77, "DD-PBE0": -3.6}, "r²SCAN_lowest_sites": {"cell 1": {"from_its_crystal_eV": 1.64, "charge_correction_in_that_eV": 0.41, "film's_bonds_changed": {"broken": {"Si–O": 2}}, "neighbours_Å": "O 1.73, O 2.27, O 2.36, O 2.63, Si 2.88, Si 2.95", "cell's_moment_μB": 1.0, "guest's_Hirshfeld_moment_μB": 0.36, "highest_filled_level": {"over_the_film's_valence_edge_eV": 0.25, "share_on_the_guest": 0.27}, "lowest_empty_level": {"over_the_film's_valence_edge_eV": 1.24, "share_on_the_guest": 0.26}}, "cell 2": {"from_its_crystal_eV": 1.75, "charge_correction_in_that_eV": 0.41, "film's_bonds_changed": {"broken": {"Si–O": 1}}, "neighbours_Å": "O 1.92, O 2.24, O 2.35, O 2.56, O 2.58, Si 2.80", "cell's_moment_μB": 1.0, "guest's_Hirshfeld_moment_μB": 0.71, "highest_filled_level": {"over_the_film's_valence_edge_eV": -0.09, "share_on_the_guest": 0.6}, "lowest_empty_level": {"over_the_film's_valence_edge_eV": 1.55, "share_on_the_guest": 0.47}, "atoms_within_3.6_Å_of_the_guest_xyz": "O 1.49 -0.14 1.20; O 0.92 -0.89 -1.84; O -2.04 -0.93 -0.73; O 1.67 1.43 -1.31; O -2.13 1.46 -0.14; Si -0.78 -2.17 1.58; Si -1.51 -2.57 -0.51; Si -3.05 0.11 0.07; Si 0.60 -2.58 -1.63; Si 1.64 0.42 -2.61; Si 2.11 0.07 2.70; Si 1.68 2.93 -0.61; O 0.17 3.39 -0.90; O 2.02 2.74 0.94"}}}, "+2": {"mean_from_its_crystal_eV": {"r²SCAN": 2.91, "r²SCAN+rVV10": 2.74, "PBEsol": 2.79}, "mean_from_the_free_atom_eV": {"r²SCAN": -2.76, "r²SCAN+rVV10": -3.22, "PBEsol": -4.0, "HSE06": -2.71, "DD-PBE0": -2.5}, "r²SCAN_lowest_sites": {"cell 1": {"from_its_crystal_eV": 2.87, "charge_correction_in_that_eV": 1.48, "film's_bonds_changed": {"broken": {"Si–O": 1}}, "neighbours_Å": "O 1.89, O 2.19, O 2.19, O 2.26, O 2.36", "cell's_moment_μB": 0, "highest_filled_level": {"over_the_film's_valence_edge_eV": -1.5, "share_on_the_guest": 0.13}, "lowest_empty_level": {"over_the_film's_valence_edge_eV": 0.53, "share_on_the_guest": 0.48}, "atoms_within_3.6_Å_of_the_guest_xyz": "O -1.34 -1.00 0.86; O 1.58 -1.05 1.09; O -0.36 2.11 0.48; O 1.73 -0.72 -1.26; O -1.53 -0.09 -1.79; Si 0.66 1.80 1.91; Si 2.88 -1.01 0.00; Si 1.34 -0.42 2.74; Si -1.72 -2.60 1.01; Si 1.47 -0.56 -2.97; O -0.52 -3.35 0.22; Si -0.89 -0.76 -3.24; O 1.79 2.36 -1.78"}, "cell 2": {"from_its_crystal_eV": 2.94, "charge_correction_in_that_eV": 1.48, "film's_bonds_changed": {"broken": {"Si–O": 6}, "made": {"Si–Si": 1, "Si–O": 4}}, "neighbours_Å": "O 1.91, O 1.93, O 2.04, O 2.29, O 2.33", "cell's_moment_μB": 0, "lowest_empty_level": {"over_the_film's_valence_edge_eV": 0.37, "share_on_the_guest": 0.67}, "atoms_within_3.6_Å_of_the_guest_xyz": "O -0.70 1.42 -1.07; O 0.97 -1.41 -0.90; O -1.75 -1.04 -0.07; O 1.21 -0.53 1.87; O -0.22 1.46 1.81; Si 0.23 0.31 2.99; O -1.10 -0.60 3.08; Si 2.90 -0.58 1.59; Si -1.38 2.92 -1.05; Si 2.35 -2.33 -0.84; Si -2.24 -2.37 -1.17; O 3.18 0.93 1.12; Si -3.43 -0.71 0.25; O 3.14 -1.68 0.44"}}}, "+3": {"mean_from_its_crystal_eV": {"r²SCAN": 5.32, "r²SCAN+rVV10": 5.13, "PBEsol": 5.29}, "mean_from_the_free_atom_eV": {"r²SCAN": -0.35, "r²SCAN+rVV10": -0.82, "PBEsol": -1.5, "HSE06": -0.53, "DD-PBE0": -0.71}, "r²SCAN_lowest_sites": {"cell 1": {"from_its_crystal_eV": 4.96, "charge_correction_in_that_eV": 3.21, "film's_bonds_changed": "none", "neighbours_Å": "O 2.18, O 2.21, O 2.27, O 2.28, O 2.31, O 2.32, O 2.64", "cell's_moment_μB": 1.0, "guest's_Hirshfeld_moment_μB": 0.74, "highest_filled_level": {"over_the_film's_valence_edge_eV": -1.66, "share_on_the_guest": 0.68}, "lowest_empty_level": {"over_the_film's_valence_edge_eV": -0.02, "share_on_the_guest": 0.68}, "atoms_within_3.6_Å_of_the_guest_xyz": "O -0.92 -0.52 1.90; O 1.26 1.65 0.73; O 1.66 -1.54 0.12; O -0.45 2.03 -0.94; O -2.22 0.41 -0.50; O -0.14 -1.69 -1.58; O 1.28 0.23 -2.29; Si -1.76 1.40 -1.76; Si 0.01 -0.63 -2.89; Si 0.91 -2.75 -0.81; Si 0.66 2.97 -0.13; O 1.40 0.16 2.84; Si 2.34 1.05 1.89; O -1.22 0.41 -2.92; Si 0.05 -0.55 3.37; Si 3.31 -1.08 -0.01; O 3.36 0.18 0.99; Si -2.62 -0.76 2.22"}, "cell 2": {"from_its_crystal_eV": 5.67, "charge_correction_in_that_eV": 3.19, "film's_bonds_changed": "none", "neighbours_Å": "O 2.24, O 2.26, O 2.29, O 2.33, O 2.34, O 2.36, O 2.37", "cell's_moment_μB": 1.0, "guest's_Hirshfeld_moment_μB": 0.79, "highest_filled_level": {"over_the_film's_valence_edge_eV": -1.89, "share_on_the_guest": 0.7}, "lowest_empty_level": {"over_the_film's_valence_edge_eV": -0.82, "share_on_the_guest": 0.69}, "atoms_within_3.6_Å_of_the_guest_xyz": "O 1.67 1.32 -0.70; O 1.78 0.03 1.39; O -1.53 1.62 -0.53; O 0.27 0.02 -2.32; O -0.46 0.00 2.29; O 0.91 -1.94 -0.99; O -2.07 -0.80 -0.83; Si -2.82 0.57 -0.24; Si 0.38 -1.62 -2.56; Si 1.41 1.28 -2.40; Si 2.83 1.09 0.52; Si 1.10 -0.30 2.89; O -2.87 0.34 1.34; Si -2.14 -0.23 2.68"}}}}, "doubts": ["Some of these results are doubtful; see the notes after them."], "notes_on_the_results": {"doubts": ["No lower charge than the stablest was tried.", "At charge 0 in cell 1, a site that was lower only by the film's own settling was passed over.", "At charge +1 in cell 1, a site that was lower only by the film's own settling was passed over.", "At charge +2 in cell 2, the film ends 0.05 eV lower in r²SCAN once the guest is taken out again, and that gain isn't counted."]}, "run_times": ["the guest's starting places, by geometry alone, 2 runs: 10 s each on 4 vCPUs (AMD EPYC 9755).", "relaxations with a learned potential, and not DFT, 16 runs (111 atoms): 3 to 11 s each on one shared H100.", "relaxations at each charge, in r²SCAN at the searches' cutoff, in our DFT code, 2 runs (111 atoms): 148 to 171 s each on one H100.", "single points in r²SCAN, then r²SCAN+rVV10, then PBEsol, with the search for lower states, in our DFT code, 10 runs (110 to 111 atoms): 56 to 468 s each on 8 vCPUs (AMD EPYC, AMD EPYC 9755).", "single points in HSE06, then DD-PBE0, with the search for lower states, in our DFT code, 2 runs (110 atoms): 13 to 14 s each on one H200.", "relaxations at each charge, in r²SCAN at the searches' cutoff, in our DFT code, 2 runs (111 atoms): 908 to 1,151 s each on 4 vCPUs (AMD EPYC 9755).", "relaxations of the film with the guest taken out, in r²SCAN at the searches' cutoff, in our DFT code, 5 runs (110 atoms): 116 to 1,167 s each on 4 vCPUs (AMD EPYC 9755).", "single points in r²SCAN, with the search for lower states, in our DFT code, 2 runs (110 atoms): 108 to 116 s each on 8 vCPUs (AMD EPYC 9755).", "single points in HSE06, then DD-PBE0, with the search for lower states, in our DFT code, 8 runs (111 atoms): 26 to 60 s each on one H100.", "the free atom in r²SCAN, in our DFT code (1 atoms): 1,480 s on 8 vCPUs (AMD EPYC 9755).", "the free atom in r²SCAN+rVV10, in our DFT code (1 atoms): 1,393 s on 8 vCPUs (AMD EPYC 9755).", "the free atom in PBEsol, in our DFT code (1 atoms): 1,204 s on 8 vCPUs (AMD EPYC 9755).", "the free atom in HSE06, in our DFT code (1 atoms): 2,988 s on 8 vCPUs (AMD EPYC 9755).", "the free atom in DD-PBE0, in our DFT code (1 atoms): 1,802 s on 8 vCPUs (AMD EPYC 9755).", "the guest's own crystal, relaxed in r²SCAN, in our DFT code (2 atoms): 22 s on 8 vCPUs (AMD EPYC 9755).", "the guest's own crystal, relaxed in r²SCAN+rVV10, in our DFT code (2 atoms): 23 s on 8 vCPUs (AMD EPYC 9755).", "the guest's own crystal, relaxed in PBEsol, in our DFT code (2 atoms): 19 s on 8 vCPUs (AMD EPYC 9755)."]}